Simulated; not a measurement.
{"formula": "NaZnF3", "space_group": "Pnma", "property": "Seebeck coefficient against doping and temperature", "of": {"carriers": "holes"}, "method": {"name": "Boltzmann equation at a constant relaxation time, on HSE06's bands with spin–orbit coupling, as our own script fitted them to its levels and r²SCAN's", "program": "The DFT code and BoltzTraP2 26.3.1", "known_error": "In our only tests with gaps over 1 eV in r²SCAN, on three oxides and TiCoSb, whose gaps reach 2.2 eV, it fell short of all 14 measured coefficients, typically by a third."}, "notes": ["BoltzTraP2 interpolated the bands from 197 k-points that symmetry leaves distinct, and misses further points near the edges by about 2 meV.", "Each mass is that of one parabolic band with as many holes and the same conductivity or Seebeck coefficient.", "The values without an axis are for grains of all orientations side by side.", "While one sign of carrier conducts, the coefficient depends on how the relaxation time changes with energy, and not on its length. The second set of values has scattering in proportion to the density of states, which in doped crystals missed measurements by more, nearly always falling short, and sometimes had the wrong sign.", "Doping only moves the Fermi level in the static crystal's bands, which is crude at 10²¹ per cm³. Phonon drag and polarons are left out, and whether the crystal can be so doped or so heated isn't calculated.", "The remaining notes are on the crystal's structure and ground state.", "The gap of a halide in r²SCAN is typically 25 to 35% too narrow, by our tests."], "caution": "Some of these results are doubtful; see the notes after them.", "structure": {"cell": {"a": 5.584, "b": 7.719, "c": 5.364}, "sites": [["Na", "4c", 0.0613, 0.25, 0.4821], ["Zn", "4a", 0, 0, 0], ["F", "4c", 0.4606, 0.25, 0.6087], ["F", "8d", 0.1997, 0.5568, 0.6954]], "relaxed_in": "r²SCAN", "starting_structure": "a measured one from the Crystallography Open Database"}, "values": {"net_doping_per_cm3": [1e+18, 1e+19, 1e+20, 1e+21], "seebeck_coefficient_microvolt_per_K": {"300 K": [736, 537, 341, 152], "600 K": [802, 604, 406, 208], "900 K": [834, 636, 437, 239]}, "seebeck_coefficient_with_scattering_by_density_of_states_microvolt_per_K": {"300 K": [661, 464, 276, 134], "600 K": [778, 580, 383, 197], "900 K": [822, 624, 426, 231]}, "seebeck_coefficient_by_axis_microvolt_per_K": {"a": {"300 K": [722, 524, 328, 146], "600 K": [796, 598, 400, 204], "900 K": [831, 632, 434, 236]}, "b": {"300 K": [773, 575, 374, 166], "600 K": [816, 618, 419, 218], "900 K": [843, 644, 446, 246]}, "c": {"300 K": [725, 527, 331, 148], "600 K": [797, 598, 400, 204], "900 K": [830, 631, 433, 235]}}, "conductivity_over_relaxation_time_1e18_per_ohm_m_s": {"300 K": [0.016, 0.16, 1.6, 15], "600 K": [0.015, 0.15, 1.5, 15], "900 K": [0.014, 0.14, 1.4, 14]}, "conductivity_over_relaxation_time_by_axis_1e18_per_ohm_m_s": {"a": {"300 K": [0.02, 0.2, 1.9, 18], "600 K": [0.017, 0.17, 1.7, 16], "900 K": [0.016, 0.16, 1.6, 15]}, "b": {"300 K": [0.012, 0.12, 1.2, 14], "600 K": [0.013, 0.13, 1.3, 14], "900 K": [0.013, 0.13, 1.3, 13]}, "c": {"300 K": [0.016, 0.16, 1.6, 15], "600 K": [0.015, 0.15, 1.5, 14], "900 K": [0.014, 0.14, 1.3, 13]}}, "fermi_level_below_the_valence_band_top_eV": {"300 K": [-0.15, -0.09, -0.03, 0.05], "600 K": [-0.36, -0.24, -0.12, 0.02], "900 K": [-0.58, -0.4, -0.22, -0.03]}, "conductivity_mass_in_electron_masses": {"300 K": [1.8, 1.8, 1.8, 1.8], "600 K": [1.9, 1.9, 1.9, 1.9], "900 K": [2.0, 2.0, 2.0, 2.0]}, "seebeck_mass_in_electron_masses": {"300 K": [6.5, 6.5, 6.5, 6.2], "600 K": [5.5, 5.5, 5.4, 5.2], "900 K": [4.7, 4.7, 4.6, 4.4]}, "highest_power_factor_over_relaxation_time_1e10_W_per_m_K2_s": {"300 K": 36, "600 K": 64, "900 K": 80}, "doping_at_that_power_factor_per_cm3": {"300 K": 9e+20, "600 K": 1e+21, "900 K": 1e+21}, "seebeck_coefficient_at_that_power_factor_microvolt_per_K": {"300 K": 164, "600 K": 208, "900 K": 239}, "gap_of_these_bands_eV": 6.38}, "ground_state": {"method": "r²SCAN", "program": "dft", "energy_above_hull_meV_per_atom": 0, "magnetic_order": "none"}, "notes_on_the_results": {"notes": ["The bands are r²SCAN's, corrected by a fit to HSE06's own levels at 38 k-points. Near the edges the fit misses a point that is left out of it by about 1 meV, on average.", "The bands have a gap of 6.38 eV, against a gap of 4.63 eV in r²SCAN with spin–orbit coupling.", "Within 0.3 eV of their top, the valence bands have maxima at Γ (one valley), at the zone-boundary point k = (0, 0.5, 0) (one valley, 0.02 eV lower), at the zone-boundary point k = (0.5, 0, 0.5) (one valley, 0.04 eV lower) and at Γ (one valley, 0.04 eV lower). Here k is in the reciprocal axes of the conventional cell. Valleys with a barrier of under 15 meV between them count as one.", "The highest power factor is sought among the dopings of 10¹⁷ to 10²¹ per cm³ that give the coefficient the carriers' own sign, and leave the Fermi level within 0.5 eV of the gap. At 600 and 900 K it is still rising at one of those limits."]}, "run_times": {"this_property": ["r²SCAN+SOC single point with band energies, 5 runs (20 atoms, 36 k-points): from 13 s (bands at 8 k-points) to 33 s (bands at 78 k-points) on 16 vCPUs, summing to 1.8 min.", "Gaussian-process model of a hybrid's correction to the bands, 3 runs: 1 s each on 4 vCPUs (Intel Xeon), summing to 3 s.", "HSE06+SOC single point with band energies, 4 runs (20 atoms, 3×3×3 k-mesh, light settings): from 49 s (bands at 6 k-points) to 73 s (bands at 9 k-points) on 32 vCPUs (AMD EPYC), summing to 3.8 min.", "BoltzTraP2, band interpolation and Boltzmann transport (20 atoms, 10 bands, 197 irreducible k-points): 4 s on 4 vCPUs (Intel Xeon).", "BoltzTraP2, band interpolation and search for valleys (20 atoms, 10 bands, 197 irreducible k-points): 2 s on 4 vCPUs (Intel Xeon).", "Together these used 2.5 vCPU-hours."]}}